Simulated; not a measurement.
{"formula": "Rb2SCl4", "space_group": "I4/mmm", "property": "spin–orbit splittings at the band edges", "method": {"name": "r²SCAN with spin–orbit coupling", "program": "dft", "known_error": "In our tests on 11 semiconductors with no atom heavier than tellurium, r²SCAN's split-off energies were typically 5% under the measured ones (in Carrier and Wei, arXiv:cond-mat/0403409), while its gaps are usually too narrow, and its spin splittings have had only one test against measurement (Sakano et al., arXiv:1205.3005)."}, "notes": ["The bands, and so the gap, were made self-consistent with spin–orbit coupling, with no atom moved.", "The crystal has an inversion, which with time reversal keeps every level twofold, so no band's spins are split.", "Coordinates of k are in the reciprocal axes of the conventional cell.", "The remaining notes are on the crystal's structure and ground state.", "The gap of a halide in r²SCAN+rVV10 is typically 25 to 35% too narrow, by our tests."], "values": {"r²SCAN_gap_without_the_coupling_eV": 2.52, "r²SCAN_gap_with_the_coupling_eV": 2.52, "valence_top_at": "zone-boundary point k = (0.5, 0.5, 0.5)", "conduction_bottom_at": "near k = (0.51, 0.01, 0.02)", "valence_spin_splitting_meV": 0, "valence_spin_splitting_coefficient_α_eV_Å": 0, "conduction_spin_splitting_meV": 0, "conduction_spin_splitting_coefficient_α_eV_Å": 0}, "structure": {"cell": {"a": 7.112, "c": 8.671}, "sites": [["Rb", "4d", 0, 0.5, 0.25], ["S", "2a", 0, 0, 0], ["Cl", "8h", 0.2354, 0.2354, 0]], "relaxed_in": "r²SCAN+rVV10", "starting_structure": "a calculated one from the Alexandria database"}, "ground_state": {"method": "r²SCAN+rVV10", "program": "dft", "energy_above_hull_meV_per_atom": 67, "magnetic_order": "none"}, "notes_on_the_results": {"notes": ["Without the coupling, neither edge is a threefold level that lies clear of the other bands, so no split-off energy is given."]}, "run_times": {"this_property": ["r²SCAN single point, 2 runs (7 atoms): 8 s (75 k-points) and 10 s (192 k-points) on 4 vCPUs (Intel Xeon).", "r²SCAN single point with band energies, 2 runs (7 atoms, 75 k-points): 8 s (bands at 12 k-points) and 12 s (bands at 37 k-points) on 4 vCPUs (Intel Xeon).", "r²SCAN+SOC single point with band energies (7 atoms, 75 k-points, with a search for the band edges over many further k-points): 8 s on 16 vCPUs (Intel Xeon).", "Together these used 4.7 vCPU-minutes."]}}